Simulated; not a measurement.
{"material": "Ta₃Sn on BeTe(001)", "family": "metallic compounds on III–V and II–VI semiconductors", "design": {"semiconductor": "BeTe", "face": "(001)", "contact": "Ta3Sn"}, "name": "Ta₃Sn on BeTe(001)", "semiconductor": "BeTe", "semiconductor_face": "(001)", "contact": "Ta3Sn", "contact_structure": "relaxed from COD 4123983", "contact_space_group": "Pm-3n", "spin": "none, so any magnetic order is left out", "terminating_element": null, "segregated_element": null, "method": "Periodic cells of alternating semiconductor and contact, each with two interfaces and its own orientation of the contact, which takes the strain. The learned potential PET-MAD chose each cell's endings and arrangement. Our DFT code then relaxed all but the semiconductor's middle in r²SCAN (PAW, 480 eV). A barrier joins r²SCAN's Fermi level to the bulk's HSE06 band edges through the electrostatic potential in that middle, with spin–orbit coupling in the valence edge. It and the interface energy are means of the cell's two interfaces. The interface energy is against the bulk semiconductor and the strained contact, whose strain energy is the learned potential's, at the chemical potentials given, which are in the middle of any range that is left free, and against the pure element for any added atoms. That with no reservoir has each cell at the potentials that favour it least, of those that the two crystals allow. A relaxation has settled once its forces are under 0.12 eV/Å and the next step promises under 0.03 eV, or once they are under 0.35 eV/Å and two steps have gained under 0.03 eV.", "check_against_measurements": {"summary": "This method failed its comparison with measurements on such contacts. Against 47 published barriers of cleanly laid contacts on III–V crystals, nearly all pure metals and two on an antimony-covered face, it was 0.30 eV off (root mean square), and 0.19 eV too low on average. The difference between two contacts on one crystal was 0.22 eV off, which is worse than the 0.17 eV of predicting none, though the difference between two semiconductors under one metal did beat that. These compounds, the ordered alloys and interface energies are unchecked. So these values are this method's, and aren't known to be a real contact's.", "properties": {}}, "notes": ["every interface is clean and at 0 K; the search lets the outer 3 to 4 Å of each crystal mix, which for a reactive metal can take up most or all of the contact, as that may be only 11 Å thick", "the search is short and can miss the lowest arrangement, and the barriers have no image lowering or band bending", "the k-mesh is shifted to leave out the zone's centre, so states at a band's very edge aren't sampled; a negative barrier means that the Fermi level lies in the band, and its size is rough", "VASP supplied the band edges' small steps from the k-mesh to the true extrema, and the spin–orbit shift", "the comparison with measurements above has no II–VI crystal; in a separate one, electron barriers on ZnS, ZnTe and CdTe were nearly 0.4 eV too low"], "caution": "Some of these results are doubtful; see the notes after them.", "electron_barrier_eV": 1.88, "hole_barrier_eV": 0.53, "hse06_band_gap_eV": 2.41, "interface_energy_J_per_m2": 1.0, "interface_energy_with_no_reservoir_J_per_m2": 1.28, "values_are": "means over the cells", "cells_without_a_result": 0, "barrier_standard_error_eV": 0.21, "barrier_standard_error_is": "from the difference between a cell's two interfaces", "chemical_potentials_against_the_elements_eV": {"Be": -0.47, "Te": -0.47, "Ta": -0.08, "Sn": -0.23}, "cells": [{"contact_face": "(210)", "contact_strains_percent": [6.9, -4.4], "area_angstrom2": 64.1, "formula": "Be32Sn11Ta34Te37", "electron_barrier_eV": 1.89, "hole_barrier_eV": 0.52, "interface_energy_J_per_m2": 1.11, "rough_electron_barriers_at_the_semiconductors_upper_and_lower_faces_from_the_field_in_its_middle_eV": [1.48, 2.3], "k_mesh": [6, 2, 1], "largest_force_eV_per_angstrom": 0.053, "relaxation_settled": true, "thickest_mixed_layer_angstrom": 0.0, "contact_atoms": 45, "contact_atoms_over_3.6_angstrom_from_the_semiconductors": 31, "structure_from_the_learned_potential": {"lattice_angstrom": [[4.002, 4.002, 0.0], [-8.005, 8.005, 0.0], [2.959, -1.794, 39.144]], "species": ["Ta", "Ta", "Sn", "Ta", "Ta", "Ta", "Sn", "Ta", "Ta", "Sn", "Ta", "Ta", "Ta", "Be", "Te", "Te", "Te", "Te", "Be", "Be", "Be", "Te", "Te", "Te", "Te", "Be", "Be", "Be", "Be", "Te", "Te", "Te", "Te", "Be", "Be", "Be", "Be", "Te", "Te", "Te", "Te", "Be", "Be", "Be", "Be", "Te", "Te", "Te", "Te", "Be", "Be", "Be", "Be", "Te", "Te", "Te", "Te", "Be", "Be", "Be", "Be", "Te", "Te", "Te", "Te", "Be", "Be", "Be", "Be", "Te", "Te", "Te", "Te", "Be", "Be", "Be", "Be", "Te", "Te", "Te", "Te", "Te", "Ta", "Ta", "Ta", "Sn", "Ta", "Ta", "Sn", "Ta", "Ta", "Ta", "Sn", "Ta", "Ta", "Ta", "Sn", "Ta", "Ta", "Ta", "Ta", "Sn", "Ta", "Ta", "Sn", "Ta", "Ta", "Ta", "Ta", "Sn", "Ta", "Ta", "Sn", "Ta"], "cartesian_positions_angstrom": [[-3.952, 10.321, -16.013], [0.947, 3.244, -15.877], [-0.911, 5.339, -15.982], [-3.027, 7.333, -15.808], [-5.955, 8.361, -15.828], [-2.151, 2.517, -15.253], [-5.476, 5.746, -14.628], [-0.331, 0.994, -14.09], [-2.73, 5.086, -13.773], [-5.612, 10.325, -13.679], [-0.734, 7.087, -13.678], [-3.715, 8.081, -13.418], [-0.06, 4.099, -13.426], [-2.192, 2.6, -12.778], [-0.196, 2.018, -11.425], [-3.804, 9.948, -11.42], [-3.918, 6.043, -11.351], [-0.086, 5.883, -11.214], [-5.951, 6.032, -9.789], [1.979, 5.975, -9.759], [-2.073, 6.018, -9.746], [-5.996, 8.065, -8.572], [2.01, 3.942, -8.553], [-2.002, 4.004, -8.439], [-2.002, 8.018, -8.438], [-3.994, 12.002, -7.156], [-4.095, 8.013, -7.089], [0.094, 4.002, -7.086], [0.003, 8.004, -7.014], [0.009, 1.994, -5.666], [-0.001, 5.994, -5.642], [-4.002, 6.014, -5.645], [-4.007, 10.012, -5.662], [-6.004, 6.004, -4.245], [2.001, 2.001, -4.245], [2.001, 6.004, -4.245], [-2.001, 6.004, -4.245], [-6.004, 8.005, -2.83], [2.001, 4.002, -2.83], [-2.001, 4.002, -2.83], [-2.001, 8.005, -2.83], [0.0, 8.005, -1.415], [-4.002, 8.005, -1.415], [0.0, 0.0, -1.415], [0.0, 4.002, -1.415], [-4.002, 6.004, 0.0], [-4.002, 10.006, 0.0], [0.0, 2.001, 0.0], [0.0, 6.004, 0.0], [2.001, 6.004, 1.415], [-2.001, 6.004, 1.415], [-2.001, 10.006, 1.415], [2.001, 2.001, 1.415], [-2.001, 4.002, 2.83], [-2.001, 8.005, 2.83], [-6.004, 8.005, 2.83], [2.001, 4.002, 2.83], [0.0, 0.0, 4.245], [0.0, 4.002, 4.245], [-4.002, 4.002, 4.245], [-4.002, 8.005, 4.245], [-0.017, 2.013, 5.668], [-0.004, 6.005, 5.663], [-4.004, 5.991, 5.677], [-3.986, 10.001, 5.65], [2.016, 2.023, 7.028], [-1.994, 5.988, 7.08], [1.973, 6.036, 7.093], [-2.007, 9.972, 7.095], [-6.001, 8.038, 8.432], [2.011, 4.005, 8.478], [-2.02, 4.021, 8.552], [-2.029, 7.945, 8.533], [-7.974, 8.032, 9.859], [0.013, 3.851, 9.906], [-4.072, 7.99, 9.94], [-4.05, 4.066, 9.995], [0.299, 5.859, 11.2], [-3.948, 10.071, 11.196], [-4.576, 6.095, 11.403], [0.262, 1.945, 11.488], [-2.28, 4.243, 12.909], [2.063, 5.393, 13.724], [-5.204, 10.122, 13.657], [-0.619, 6.434, 13.819], [-2.819, 8.385, 13.878], [0.183, 3.293, 14.053], [-4.281, 5.803, 14.346], [-7.381, 8.492, 14.812], [-2.546, 4.023, 15.65], [2.316, 3.08, 16.021], [-4.751, 8.176, 16.055], [0.359, 5.201, 16.212], [-1.647, 7.214, 16.196], [-2.686, 10.095, 16.219], [-0.871, 2.369, 16.691], [-4.049, 5.662, 17.374], [-7.318, 8.655, 17.858], [-2.382, 7.971, 18.518], [-1.453, 4.96, 18.53], [0.512, 6.977, 18.526], [-4.542, 9.862, 18.486], [1.492, 3.933, 18.513], [-5.772, 7.109, 19.15], [-0.876, 2.317, 19.694], [-4.07, 5.495, 20.312], [0.749, 4.689, 20.878], [-6.25, 9.709, 20.872], [-4.254, 11.693, 20.818], [-1.289, 6.691, 20.896], [-3.304, 8.762, 20.937], [-2.501, 3.93, 21.534], [-5.669, 7.109, 22.099], [-0.802, 2.336, 22.687]]}, "structure_relaxed_in_r2scan": {"lattice_angstrom": [[4.002, 4.002, 0.0], [-8.005, 8.005, 0.0], [2.93, -1.952, 39.116]], "species": ["Ta", "Ta", "Sn", "Ta", "Ta", "Ta", "Sn", "Ta", "Ta", "Sn", "Ta", "Ta", "Ta", "Be", "Te", "Te", "Te", "Te", "Be", "Be", "Be", "Te", "Te", "Te", "Te", "Be", "Be", "Be", "Be", "Te", "Te", "Te", "Te", "Be", "Be", "Be", "Be", "Te", "Te", "Te", "Te", "Be", "Be", "Be", "Be", "Te", "Te", "Te", "Te", "Be", "Be", "Be", "Be", "Te", "Te", "Te", "Te", "Be", "Be", "Be", "Be", "Te", "Te", "Te", "Te", "Be", "Be", "Be", "Be", "Te", "Te", "Te", "Te", "Be", "Be", "Be", "Be", "Te", "Te", "Te", "Te", "Te", "Ta", "Ta", "Ta", "Sn", "Ta", "Ta", "Sn", "Ta", "Ta", "Ta", "Sn", "Ta", "Ta", "Ta", "Sn", "Ta", "Ta", "Ta", "Ta", "Sn", "Ta", "Ta", "Sn", "Ta", "Ta", "Ta", "Ta", "Sn", "Ta", "Ta", "Sn", "Ta"], "cartesian_positions_angstrom": [[-3.949, 10.436, -15.994], [0.991, 3.375, -15.856], [-0.954, 5.427, -15.911], [-3.016, 7.478, -15.808], [-5.896, 8.466, -15.8], [-2.195, 2.543, -15.23], [-5.488, 5.842, -14.596], [-0.246, 1.106, -14.104], [-2.775, 5.172, -13.678], [-5.522, 10.522, -13.603], [-0.775, 7.187, -13.604], [-3.8, 8.083, -13.354], [-0.065, 4.122, -13.434], [-2.193, 2.609, -12.757], [-0.166, 2.013, -11.448], [-3.975, 9.653, -11.175], [-3.986, 5.975, -11.299], [-0.106, 5.891, -11.202], [-5.972, 5.995, -9.763], [1.975, 5.983, -9.76], [-2.112, 6.003, -9.734], [-6.007, 8.023, -8.544], [2.007, 3.941, -8.558], [-2.011, 3.991, -8.426], [-2.003, 7.99, -8.41], [-4.016, 12.005, -7.133], [-4.09, 8.001, -7.067], [0.089, 4.0, -7.083], [0.005, 7.989, -7.0], [0.009, 1.993, -5.667], [0.0, 5.984, -5.638], [-4.002, 6.007, -5.64], [-4.012, 10.011, -5.663], [-6.004, 6.004, -4.245], [2.001, 2.001, -4.245], [2.001, 6.004, -4.245], [-2.001, 6.004, -4.245], [-6.004, 8.005, -2.83], [2.001, 4.002, -2.83], [-2.001, 4.002, -2.83], [-2.001, 8.005, -2.83], [0.0, 8.005, -1.415], [-4.002, 8.005, -1.415], [0.0, 0.0, -1.415], [0.0, 4.002, -1.415], [-4.002, 6.004, 0.0], [-4.002, 10.006, 0.0], [0.0, 2.001, 0.0], [0.0, 6.004, 0.0], [2.001, 6.004, 1.415], [-2.001, 6.004, 1.415], [-2.001, 10.006, 1.415], [2.001, 2.001, 1.415], [-2.001, 4.002, 2.83], [-2.001, 8.005, 2.83], [-6.004, 8.005, 2.83], [2.001, 4.002, 2.83], [0.0, 0.0, 4.245], [0.0, 4.002, 4.245], [-4.002, 4.002, 4.245], [-4.002, 8.005, 4.245], [-0.013, 2.018, 5.669], [0.002, 6.005, 5.664], [-3.999, 5.993, 5.674], [-3.985, 10.007, 5.648], [2.019, 2.038, 7.023], [-1.986, 5.98, 7.075], [1.982, 6.038, 7.094], [-2.002, 9.98, 7.08], [-6.0, 8.052, 8.415], [2.022, 4.016, 8.487], [-2.004, 4.02, 8.554], [-2.02, 7.951, 8.508], [-7.953, 8.041, 9.844], [0.04, 3.875, 9.929], [-4.058, 8.001, 9.893], [-4.048, 4.072, 9.967], [0.281, 5.896, 11.222], [-3.876, 10.063, 11.182], [-4.618, 6.114, 11.342], [0.332, 1.928, 11.499], [-2.283, 4.296, 12.882], [2.06, 5.356, 13.808], [-5.288, 10.016, 13.571], [-0.616, 6.475, 13.841], [-2.859, 8.381, 13.867], [0.153, 3.333, 13.989], [-4.304, 5.783, 14.302], [-7.376, 8.516, 14.846], [-2.63, 3.915, 15.608], [2.324, 3.044, 15.967], [-4.766, 8.15, 16.114], [0.308, 5.139, 16.203], [-1.715, 7.167, 16.202], [-2.731, 10.068, 16.228], [-0.886, 2.37, 16.692], [-4.077, 5.586, 17.344], [-7.294, 8.646, 17.851], [-2.416, 7.958, 18.508], [-1.48, 4.893, 18.506], [0.509, 6.922, 18.497], [-4.55, 9.877, 18.511], [1.453, 3.895, 18.506], [-5.774, 7.07, 19.121], [-0.894, 2.259, 19.676], [-4.064, 5.447, 20.292], [0.743, 4.609, 20.877], [-6.279, 9.679, 20.881], [-4.279, 11.662, 20.874], [-1.29, 6.643, 20.852], [-3.256, 8.76, 20.932], [-2.53, 3.857, 21.506], [-5.626, 7.104, 22.081], [-0.796, 2.282, 22.655]]}}, {"contact_face": "(100)", "contact_strains_percent": [6.9, 6.9], "area_angstrom2": 64.1, "formula": "Be32Sn12Ta34Te36", "electron_barrier_eV": 1.88, "hole_barrier_eV": 0.53, "interface_energy_J_per_m2": 0.9, "rough_electron_barriers_at_the_semiconductors_upper_and_lower_faces_from_the_field_in_its_middle_eV": [1.95, 1.8], "k_mesh": [4, 4, 1], "largest_force_eV_per_angstrom": 0.191, "relaxation_settled": true, "thickest_mixed_layer_angstrom": 0.0, "contact_atoms": 46, "contact_atoms_over_3.6_angstrom_from_the_semiconductors": 30, "structure_from_the_learned_potential": {"lattice_angstrom": [[8.005, 0.0, 0.0], [0.0, 8.005, 0.0], [-3.907, 2.445, 39.328]], "species": ["Ta", "Ta", "Sn", "Sn", "Ta", "Ta", "Ta", "Ta", "Sn", "Ta", "Ta", "Ta", "Sn", "Ta", "Be", "Te", "Te", "Te", "Te", "Be", "Be", "Be", "Te", "Te", "Te", "Te", "Be", "Be", "Be", "Be", "Te", "Te", "Te", "Te", "Be", "Be", "Be", "Be", "Te", "Te", "Te", "Te", "Be", "Be", "Be", "Be", "Te", "Te", "Te", "Te", "Be", "Be", "Be", "Be", "Te", "Te", "Te", "Te", "Be", "Be", "Be", "Be", "Te", "Te", "Te", "Te", "Be", "Be", "Be", "Be", "Te", "Te", "Te", "Te", "Be", "Be", "Be", "Te", "Te", "Te", "Te", "Be", "Ta", "Sn", "Ta", "Ta", "Sn", "Ta", "Ta", "Ta", "Ta", "Ta", "Sn", "Sn", "Ta", "Ta", "Ta", "Ta", "Ta", "Ta", "Ta", "Ta", "Sn", "Sn", "Ta", "Ta", "Sn", "Sn", "Ta", "Ta", "Ta", "Ta", "Ta", "Ta"], "cartesian_positions_angstrom": [[6.225, 7.749, -15.958], [2.208, 3.758, -15.906], [1.116, 0.856, -15.927], [5.145, 4.846, -15.906], [0.123, 5.883, -15.832], [4.081, 1.86, -15.822], [7.224, 2.889, -14.391], [3.121, 7.001, -14.374], [5.336, 0.815, -13.475], [2.32, 1.806, -13.478], [6.148, 5.97, -13.462], [0.146, 7.839, -13.449], [1.298, 4.803, -13.401], [4.235, 3.811, -13.396], [6.958, 3.986, -12.168], [3.909, 6.043, -11.693], [0.027, 1.906, -11.399], [7.903, 6.109, -11.148], [3.981, 2.173, -11.115], [2.103, 6.032, -9.881], [1.95, 2.073, -9.8], [5.966, 1.945, -9.547], [6.012, 4.069, -8.539], [2.011, 0.02, -8.496], [6.013, 7.848, -8.54], [1.992, 4.064, -8.462], [7.942, 8.004, -7.082], [4.074, 3.986, -7.079], [4.074, 0.001, -7.079], [7.93, 4.02, -7.063], [4.003, 5.997, -5.668], [4.006, 1.995, -5.662], [-0.003, 6.014, -5.65], [0.002, 2.003, -5.67], [6.004, 2.001, -4.245], [6.004, 6.004, -4.245], [2.001, 2.001, -4.245], [2.001, 6.004, -4.245], [6.004, 4.002, -2.83], [6.004, 8.005, -2.83], [2.001, 4.002, -2.83], [2.001, 8.005, -2.83], [0.0, 0.0, -1.415], [0.0, 4.002, -1.415], [4.002, 0.0, -1.415], [4.002, 4.002, -1.415], [0.0, 2.001, 0.0], [0.0, 6.004, 0.0], [4.002, 2.001, 0.0], [4.002, 6.004, 0.0], [2.001, 6.004, 1.415], [2.001, 2.001, 1.415], [6.004, 6.004, 1.415], [6.004, 2.001, 1.415], [2.001, 8.005, 2.83], [2.001, 4.002, 2.83], [6.004, 8.005, 2.83], [6.004, 4.002, 2.83], [4.002, 4.002, 4.245], [4.002, 0.0, 4.245], [8.005, 4.002, 4.245], [8.005, 0.0, 4.245], [4.006, 6.001, 5.658], [4.004, 2.004, 5.656], [0.002, 5.997, 5.649], [0.003, 2.005, 5.675], [2.002, 6.07, 7.065], [6.005, 6.067, 7.073], [5.986, 1.919, 7.09], [2.021, 1.935, 7.092], [1.837, 7.988, 8.5], [6.029, 4.007, 8.484], [6.054, 7.979, 8.539], [2.048, 4.021, 8.513], [3.914, 7.92, 9.571], [0.023, 4.092, 9.853], [4.063, 4.103, 9.888], [4.036, 1.885, 11.089], [7.977, 6.135, 11.173], [4.146, 6.084, 11.474], [0.228, 2.231, 11.524], [6.189, 1.027, 12.154], [6.29, 6.363, 13.382], [1.331, 7.456, 13.43], [2.326, 2.268, 13.448], [0.293, 4.443, 13.474], [5.355, 3.496, 13.492], [4.195, 0.291, 13.503], [3.186, 5.309, 14.368], [7.255, 1.375, 14.392], [0.299, 6.233, 15.814], [4.29, 2.247, 15.854], [1.328, 3.287, 15.919], [5.351, 7.288, 15.929], [2.4, 0.359, 15.927], [6.419, 4.333, 15.975], [3.273, 5.344, 17.061], [7.278, 1.362, 17.078], [2.271, 2.237, 18.436], [6.276, 6.243, 18.449], [4.197, 0.313, 18.393], [0.197, 4.316, 18.385], [5.213, 3.293, 18.414], [1.214, 7.289, 18.385], [3.275, 5.339, 19.658], [7.286, 1.321, 19.676], [1.241, 3.382, 20.936], [5.246, 7.368, 20.944], [6.26, 4.376, 20.93], [2.264, 0.356, 20.915], [4.187, 2.286, 20.922], [0.179, 6.311, 20.921], [3.291, 5.328, 22.263], [7.273, 1.328, 22.26]]}, "structure_relaxed_in_r2scan": {"lattice_angstrom": [[8.005, 0.0, 0.0], [0.0, 8.005, 0.0], [-3.902, 2.272, 39.323]], "species": ["Ta", "Ta", "Sn", "Sn", "Ta", "Ta", "Ta", "Ta", "Sn", "Ta", "Ta", "Ta", "Sn", "Ta", "Be", "Te", "Te", "Te", "Te", "Be", "Be", "Be", "Te", "Te", "Te", "Te", "Be", "Be", "Be", "Be", "Te", "Te", "Te", "Te", "Be", "Be", "Be", "Be", "Te", "Te", "Te", "Te", "Be", "Be", "Be", "Be", "Te", "Te", "Te", "Te", "Be", "Be", "Be", "Be", "Te", "Te", "Te", "Te", "Be", "Be", "Be", "Be", "Te", "Te", "Te", "Te", "Be", "Be", "Be", "Be", "Te", "Te", "Te", "Te", "Be", "Be", "Be", "Te", "Te", "Te", "Te", "Be", "Ta", "Sn", "Ta", "Ta", "Sn", "Ta", "Ta", "Ta", "Ta", "Ta", "Sn", "Sn", "Ta", "Ta", "Ta", "Ta", "Ta", "Ta", "Ta", "Ta", "Sn", "Sn", "Ta", "Ta", "Sn", "Sn", "Ta", "Ta", "Ta", "Ta", "Ta", "Ta"], "cartesian_positions_angstrom": [[6.132, 7.839, -16.025], [2.142, 3.86, -16.016], [1.098, 0.925, -15.934], [5.14, 4.888, -15.929], [0.068, 5.99, -15.746], [4.04, 1.974, -15.727], [7.219, 2.894, -14.408], [3.042, 7.044, -14.334], [5.356, 0.797, -13.461], [2.29, 1.881, -13.453], [6.142, 5.991, -13.451], [0.254, 7.729, -13.433], [1.338, 4.758, -13.429], [4.243, 3.844, -13.388], [6.777, 3.929, -12.159], [3.879, 6.101, -11.734], [0.02, 1.9, -11.508], [7.885, 6.045, -11.151], [4.043, 2.163, -11.138], [2.064, 6.009, -9.89], [1.972, 2.052, -9.872], [5.913, 1.95, -9.496], [6.012, 4.075, -8.526], [2.001, 0.018, -8.526], [6.006, 7.855, -8.525], [1.999, 4.031, -8.489], [7.948, 8.004, -7.082], [4.061, 3.984, -7.076], [4.055, 0.005, -7.08], [7.944, 4.002, -7.066], [3.997, 5.999, -5.67], [3.998, 1.995, -5.66], [0.004, 6.006, -5.659], [0.008, 1.998, -5.666], [6.004, 2.001, -4.245], [6.004, 6.004, -4.245], [2.001, 2.001, -4.245], [2.001, 6.004, -4.245], [6.004, 4.002, -2.83], [6.004, 8.005, -2.83], [2.001, 4.002, -2.83], [2.001, 8.005, -2.83], [0.0, 0.0, -1.415], [0.0, 4.002, -1.415], [4.002, 0.0, -1.415], [4.002, 4.002, -1.415], [0.0, 2.001, 0.0], [0.0, 6.004, 0.0], [4.002, 2.001, 0.0], [4.002, 6.004, 0.0], [2.001, 6.004, 1.415], [2.001, 2.001, 1.415], [6.004, 6.004, 1.415], [6.004, 2.001, 1.415], [2.001, 8.005, 2.83], [2.001, 4.002, 2.83], [6.004, 8.005, 2.83], [6.004, 4.002, 2.83], [4.002, 4.002, 4.245], [4.002, 0.0, 4.245], [8.005, 4.002, 4.245], [8.005, 0.0, 4.245], [4.016, 5.998, 5.661], [4.018, 2.014, 5.662], [0.015, 6.002, 5.654], [0.01, 2.009, 5.68], [2.018, 6.075, 7.068], [6.022, 6.069, 7.068], [6.0, 1.943, 7.098], [2.037, 1.961, 7.085], [1.868, 8.014, 8.494], [6.084, 4.031, 8.51], [6.062, 7.99, 8.54], [2.055, 4.032, 8.534], [3.934, 8.0, 9.56], [0.063, 4.093, 9.939], [4.095, 4.123, 9.85], [4.13, 1.934, 11.091], [8.041, 6.197, 11.161], [4.1, 6.042, 11.569], [0.284, 2.181, 11.586], [6.274, 0.887, 12.125], [6.332, 6.377, 13.357], [1.351, 7.494, 13.425], [2.48, 2.393, 13.418], [0.266, 4.425, 13.43], [5.416, 3.541, 13.474], [4.203, 0.257, 13.453], [3.168, 5.261, 14.29], [7.27, 1.389, 14.385], [0.275, 6.159, 15.746], [4.263, 2.177, 15.757], [1.306, 3.212, 15.902], [5.346, 7.236, 15.909], [2.411, 0.26, 15.977], [6.419, 4.248, 16.015], [3.2, 5.33, 17.03], [7.222, 1.37, 17.056], [2.152, 2.16, 18.457], [6.146, 6.149, 18.464], [4.072, 0.264, 18.332], [0.089, 4.279, 18.331], [5.116, 3.21, 18.39], [1.118, 7.214, 18.377], [3.228, 5.281, 19.628], [7.231, 1.27, 19.66], [1.066, 3.385, 20.932], [5.072, 7.389, 20.926], [6.094, 4.415, 20.906], [2.106, 0.404, 20.91], [4.01, 2.279, 20.906], [-0.022, 6.32, 20.912], [3.264, 5.182, 22.244], [7.234, 1.21, 22.256]]}}], "notes_on_the_results": {"notes": ["in cells 1 and 2 the two interfaces together are rich in the semiconductor's anions, as the search could choose among a face's endings and add atoms; a real contact with fewer to draw on could have another barrier", "the search could add or remove atoms at the chemical potentials given, as if from a reservoir, and the interface energy includes what that gained; had the two crystals been their only source, with pure elements left over, the same cells would give 1.28 J/m², or less if those elements reacted in turn"]}, "run_times": ["structure search with the learned potential PET-MAD, 2 runs (114 atoms): 341 to 345 s each on 16 vCPUs (Intel Xeon).", "r²SCAN relaxation in our DFT code, 2 runs (114 atoms): 285 to 358 s each on 16 vCPUs (AMD EPYC, Intel Xeon).", "r²SCAN single point in our DFT code (114 atoms): 464 s on 16 vCPUs (AMD EPYC).", "r²SCAN single point in our DFT code (114 atoms): 159 s on 16 vCPUs (AMD EPYC)."]}